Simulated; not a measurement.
{"formula": "PuBr2Cl5", "space_group": "C2/m", "property": "magnetic ground state among collinear orders", "method": {"name": "r²SCAN+rVV10", "program": "dft", "known_error": "On compounds of Ce, Yb and the actinides in our tests, it told rightly whether a magnet has a net moment or is an antiferromagnet in 29 of 41, and gave moments to 30 of 43 that have no magnetic order."}, "notes": ["The moments are spins alone, and a site's is that within a sphere whose radius is about 0.4 of its atom's shortest bond.", "A label such as Cl2 counts that element's sites, in the structure's order.", "The values with spin–orbit coupling rest on a further run, with no atom moved and the spins started along c. All the others leave it out. A small change in an actinide's spin doesn't show that the coupling matters little.", "A partly filled 5f shell has several states in r²SCAN, and a calculation can end in one that is up to 0.1 eV per atom above the lowest, with another gap and another ranking of the magnetic orders. An order of the 5f electrons can distort a crystal far more here than it really does: in our tests it strained a cubic one by 3.5%.", "The moments on plutonium are the spins alone, without the orbital moment, which opposes the spin and is usually as large or larger. The real moments on plutonium, and their order, may be quite different, or they may vanish.", "r²SCAN puts the filled 5f levels of plutonium too high and the empty ones too low, so the real gap may be much wider than r²SCAN's, as it was by 1.5 to 2 eV in our tests of three dioxides."], "caution": "Some of these results are doubtful; see the notes after them.", "structure": {"cell": {"a": 11.388, "b": 9.698, "c": 5.302, "beta": 115.39}, "sites": [["Pu", "2a", 0, 0, 0], ["Br", "4i", 0.4683, 0, 0.6808], ["Cl", "2c", 0, 0, 0.5], ["Cl", "8j", 0.1687, 0.1791, 0.1645]], "relaxed_in": "r²SCAN+rVV10", "starting_structure": "a calculated one from the Alexandria database"}, "values": {"magnetic_order": "antiferromagnetic", "kind_of_order_is_decided_in_this_method": true, "net_moment_μB_per_formula_unit": 0.0, "site_moments_μB": {"Pu": [3.42, -3.42], "Cl2": [0.14, -0.14]}, "with_spin_orbit": {"sizes_of_spin_moments_μB": {"Pu": 3.18}}, "without_it_on_the_same_k_points": {"sizes_of_spin_moments_μB": {"Pu": 3.42}}, "list_of_orders_from_another_structure_or_filling": [{"order": "parallel spins", "energy_meV_per_magnetic_atom": 0}, {"order": "the ground state's order (spins opposed in all of the Pu–Pu pairs at 5.24 Å and half at 7.49 Å)", "energy_meV_per_magnetic_atom": 24}, {"order": "spins opposed in half of the Pu–Pu pairs at 5.24 Å and 1/4 at 7.49 Å", "energy_meV_per_magnetic_atom": 27}, {"order": "spins opposed in none of the Pu–Pu pairs at 5.24 Å and all at 7.49 Å", "energy_meV_per_magnetic_atom": 59}]}, "ground_state": {"method": "r²SCAN+rVV10", "program": "dft", "energy_above_hull_meV_per_atom": 157}, "notes_on_the_results": {"notes": ["By their coarse meshes of k-points, the list's energies can be several meV off.", "The runs in the list of orders had another structure, spin state or filling of the orbitals than the ground state, so their energies don't measure the coupling of its spins.", "The crystal's relaxation began in space group I4/mmm with 8 atoms in the primitive cell, and didn't keep that symmetry.", "Spins are opposed in all of the Pu–Pu pairs at 5.30 Å and in all at 7.48 Å. The pairs that Cl bridges at over 140° are Pu–Cl–Pu at 5.30 Å (180°), all opposed.", "This is the lowest state found from 11 collinear starts. The list's distances and energies, per Pu, are from rougher runs with fewer k-points, on the structure to which parallel spins first relaxed. With the two compared states relaxed and with the full k-points, this state lies 5.8 meV per Pu below parallel spins. The list leaves out further states, from +67 up.", "This order ends lower than in the list, after a relaxation that strains the crystal by up to 4.7% and shifts atoms by up to 0.37 Å.", "Parallel spins gain 268 meV per Pu on leaving the crystal's symmetry, under which the electrons share a degenerate level's orbitals equally. That comes from filling some of those orbitals rather than others, together with the distortion, and mostly from the filling if the atoms hardly move. The comparison of the orders allows for it.", "Spin–orbit coupling, which the search of orders leaves out, splits an f shell's levels by itself, so the real crystal may gain nothing by distorting."]}}